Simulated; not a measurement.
{"title": "CF₄ breaking the Si–O back bond of (*O)₂SiF₂, on amorphous SiO₂ with 4.1 F per nm², at site 2", "sort": "cleavage of a back bond", "process": "chemical etching, by neutral molecules or atoms in a vacuum, with no ions, light or solvent", "equation": "(*O)₂SiF₂ + CF₄(g) → (*O)SiF₃ + *OCF₃", "notation": "A star marks an atom that is bound to the rest of the solid, a dot a dangling bond, and (g) one molecule or atom in the gas.", "surface": "amorphous SiO₂ with 4.1 F per nm². The values are those of this slab's site 2 alone, and a glass's other sites can differ widely, even with the same formula.", "molecules": ["CF₄, carbon tetrafluoride"], "series": [{"series": "A molecule breaks one of a surface atom's bonds (the proton's relay: none; the surface: amorphous SiO₂ with 4.1 F per nm²; the site: 2; the bond: to *O (a back bond); the atom's end groups: F₂; the atom's bonds to the solid: 2)", "what_changes": "the etchant", "here": "CF₄"}, {"series": "A molecule breaks one of a surface atom's bonds (the etchant: CF₄; the proton's relay: none; the atom's end groups: F₂; the atom's bonds to the solid: 2; the kind of bond: one to the solid)", "what_changes": "the surface and its site", "here": "amorphous SiO₂ with 4.1 F per nm²; site 2; (*O)₂SiF₂; bond to *O (a back bond)"}, {"series": "A molecule breaks one of a surface atom's bonds (the etchant: CF₄; the proton's relay: none; the surface: amorphous SiO₂ with 4.1 F per nm²; the site: 2; the atom's end groups at first: F₂; the kind of bond: one to the solid; the earlier steps' gas: HF)", "what_changes": "the number of earlier steps on that atom", "here": "0, (*O)₂SiF₂, bond to *O (a back bond)"}], "method": {"slab": "The slab was cut from a glass that the learned potential PET-MAD-S 1.6 quenched from the melt, and that r²SCAN+rVV10 relaxed to zero stress. Its lower part is held, and the cut bonds there are capped with H or OH. That potential chose which silanols to condense, and annealed the top, and r²SCAN+rVV10 then chose among several forms. F took the place of every silanol's OH, and one Si bears two. For this record DFT relaxed all but the 34 held atoms of the slab's 95 (Si₂₉H₆O₅₄F₆), in a periodic cell of 12.05 by 12.04 Å at 91° (1.45 nm²) that is 25 Å high. The cell's sides and the held atoms' places were set beforehand, with our DFT code, another plane-wave PAW code.", "dft": "Plane-wave PAW DFT in VASP 6.6.1, with a cutoff of 500 eV, the Γ point alone, Gaussian smearing of 0.01 eV and a dipole correction. Each gas is one molecule in a box, at the same cutoff. The PAW datasets are VASP's C_GW_new, F_GW_new, H_GW, O_GW_new and Si, whose projectors are applied in real space on slabs. Structures were converged on r²SCAN+rVV10's own forces, to 0.03 eV/Å unless a doubt says otherwise, by our optimiser, in which a learned potential only chooses the next point. Each energy is then a single point from a fresh start, with its total moment held at a whole number. Where a closed shell on a slab had orbitals that polarise easily, or a narrow gap, a start with opposed moments was tried too, and a triplet if that won, if the gap was narrow or, in r²SCAN+rVV10, if one atom had filled and empty levels close together. A molecule with a small gap was tried at other total moments. Other methods began from r²SCAN+rVV10's moments, and on a slab kept an open shell's total. The lowest state is given, and that search can miss a lower one. The values in HSE06-D3(BJ), rev-vdW-DF2 and RPBE are such single points on r²SCAN+rVV10's structures, and not those methods' own minima or saddles. RPBE has no dispersion term, so can put a state that dispersion binds, as it does a large adsorbed molecule, far too high. Short launches in RPBE start each run, seed its spins, and print the charges of r²SCAN+rVV10's orbitals, which they then hold still. Their energies and forces, of which VASP can warn, aren't used. HSE06's exact exchange is on VASP's coarser grid (PRECFOCK = Fast), which by an estimate puts about 1% of such cases off by 0.02 to 0.05 eV, or over 10% of a small value.", "search": "Paths were searched with the potential PET-MAD (PET-MAD-S 1.6, learned from r²SCAN without spin), with D3(BJ) added. From 2 choices of reacting atoms it relaxed 112 poses with the bonds half made, tried to climb from 16 of them to saddles, and drove the bonds from 10 other starts, and found 10 paths, repeats included. 2 of the lowest paths were then tried in DFT. The record gives one that runs downhill from the gas if there is one, and otherwise the lowest, preferring those without side reactions. Each saddle has a negative curvature in DFT, and was followed down on both sides. A lower path, or another reaction altogether, may exist. Any barrier between the gas and the path's start wasn't searched for in DFT. Beside those counts, a second search from 40 new starts, with another learned potential, offered DFT no further path. The lowest product was also sought by a second search, from new starts.", "clusters": "A value “on a cluster” is the slab's in HSE06-D3(BJ), plus the named method's less HSE06-D3(BJ)'s on CH4F6O2Si2, which is cut from each structure around the reacting atoms, with H on its 4 cut bonds. A gas is its own cluster. Those runs are PySCF's, all-electron and scalar-relativistic (X2C), with density fitting and no counterpoise correction. The functionals are in x2c-TZVPPall with added diffuse functions, and the VV10 and rVV10 terms are evaluated on densities that were converged without them. CCSD(T) is on restricted Hartree–Fock orbitals in x2c-TZVPPall, with a frozen core, and without the empty natural orbitals that MP2 and HSE06 hardly fill. MP2 adds those orbitals and the step to x2c-QZVPPall with diffuse functions, without extrapolating. Whatever the cluster leaves out, such as most of a molecule's binding by dispersion, stays the hybrid's. As a test of the cut, the change from r²SCAN+rVV10 to HSE06-D3(BJ) in the barrier differs by 0.06 eV between cluster and slab, or 2% of that value. In six steps of deposition, ωB97M-V's values on a cluster lay a mean 0.07 eV (6%) from its values on the whole slab in our DFT code, mostly binding more, and 0.19 eV (25%) for one adsorption.", "zero_point_terms": "They are harmonic, from the vibrations of 11 atoms at and around the reacting bonds, with all the others held. DFT's are from central differences of 0.03 Å, which soften the turning of an X–H, so that a free H₂'s or HF's reads up to about 200i cm⁻¹. "}, "known_errors": ["Where 17 saddles from the same search were set against experiments, mostly for small molecules on silicon and metals, r²SCAN+rVV10's energy from the gas was off by 0.38 eV on average (70% of their mean size), and too low in 16. Against seven measured activation energies of eliminations from silanes, halodisilanes and germanes in the gas, r²SCAN+rVV10 with zero-point terms was off by 0.18 eV on average (8%), and missed our mark on the changes between like reactions (0.28 eV off, or about 100% of their mean size). On those molecules ωB97M-V (7%) and CCSD(T) (5%) met our marks. The highest step of one atom's removal didn't predict the measured activation energies of eight whole etches of Si and SiO₂, and missed our mark. Three of those, all by halogens or their atoms, had a stage for which no path to a stable product was found, and the other five were off by 0.8 eV on average (about 80%). These checks, and any counts of repeated searches, are from calculations in our DFT code, another code. The quickest 26 of 28 steps that were searched afresh in both codes had the same sort of outcome, though in one a search found only a part of the path. Their r²SCAN+rVV10 barriers and other energies differed by a mean 0.018 eV (under 2%), and by at most 0.05 eV but for two reaction energies (0.13 and 0.28 eV), whose searches probably found different products. The other 2 weren't compared.", "In a random 44 steps with a whole barrier, a harder search from another seed moved that by a mean 0.04 eV (3%), and lowered no highest saddle by over 0.05 eV, but in two it found only a barrier 0.3 or 0.5 eV (5 or 48%) higher. Of eight with a partial or stray path, it lowered one by 1.05 eV (75% of those barriers' mean). Of 11 with no barrier, it gave a saddle in one. ", "Energies are electronic ones, extrapolated to no smearing, with no zero-point, thermal or entropy terms and no spin–orbit coupling. They hold for this slab and coverage, and the slab's size wasn't varied for this case."], "reacting_bonds": {"mechanism_searched": "The reacting Si atom gains F, and the O atom from which it parts gains CF₃.", "site_and_mechanism": "directly", "bonds_to_form": ["Si72–F97", "O70–C96"], "bonds_to_break": ["F97–C96", "Si72–O70"]}, "outcome": "One saddle was found on the path.", "values": [{"quantity": "barrier", "definition": "The energy of the saddle less that of the adsorbed complex. The path itself starts 0.10 eV above the latter, and no barrier between those two was calculated.", "eV": {"r²SCAN+rVV10": 3.16, "CCSD(T) on a cluster": 3.56, "HSE06-D3(BJ)": 3.46, "rev-vdW-DF2": 3.03, "RPBE": 3.24, "ωB97M-V on a cluster": 3.36}, "agreement": "The slab's 3 methods with dispersion span 0.43 eV, or 14% of r²SCAN+rVV10's value.", "zero_point_term_to_add_eV": {"r²SCAN+rVV10": -0.02}}, {"quantity": "saddle's energy from the gas", "definition": "The energy of the saddle less that of the reactants apart. It's negative where the saddle lies below the gas's level.", "eV": {"r²SCAN+rVV10": 2.83, "CCSD(T) on a cluster": 3.34, "HSE06-D3(BJ)": 3.24, "rev-vdW-DF2": 2.79, "RPBE": 3.51, "ωB97M-V on a cluster": 3.14}, "agreement": "The slab's 3 methods with dispersion agree on the sign, and span 0.45 eV, or 16% of r²SCAN+rVV10's value. RPBE, without dispersion, has the same sign as r²SCAN+rVV10.", "zero_point_term_to_add_eV": {"r²SCAN+rVV10": -0.01}}, {"quantity": "reverse barrier", "definition": "The energy of the saddle less that of the path's end.", "eV": {"r²SCAN+rVV10": 2.71, "CCSD(T) on a cluster": 3.21, "HSE06-D3(BJ)": 3.02, "rev-vdW-DF2": 2.63, "RPBE": 3.01, "ωB97M-V on a cluster": 2.99}, "agreement": "The slab's 3 methods with dispersion span 0.39 eV, or 14% of r²SCAN+rVV10's value.", "zero_point_term_to_add_eV": {"r²SCAN+rVV10": -0.02}}, {"quantity": "largest rise", "definition": "Each method's own largest rise from one state to a later one, between the reactants and the products, among the states that it calculated. In r²SCAN+rVV10 it's from the adsorbed complex to the saddle.", "eV": {"r²SCAN+rVV10": 3.16, "CCSD(T) on a cluster": 3.56, "HSE06-D3(BJ)": 3.46, "rev-vdW-DF2": 3.03, "RPBE": 3.51, "ωB97M-V on a cluster": 3.36}, "agreement": "The slab's 3 methods with dispersion span 0.43 eV, or 14% of r²SCAN+rVV10's value.", "zero_point_term_to_add_eV": {"r²SCAN+rVV10": -0.02}}, {"quantity": "adsorption energy", "definition": "The energy of the adsorbed complex less that of the reactants apart. It's negative where the gas binds, before it reacts. Only places near the reacting sites were searched.", "eV": {"r²SCAN+rVV10": -0.33, "CCSD(T) on a cluster": -0.22, "HSE06-D3(BJ)": -0.23, "rev-vdW-DF2": -0.25, "RPBE": 0.27, "ωB97M-V on a cluster": -0.23}, "agreement": "The slab's 3 methods with dispersion agree on the sign, and span 0.10 eV, or 30% of r²SCAN+rVV10's value. RPBE, without dispersion, has the opposite sign to r²SCAN+rVV10.", "zero_point_term_to_add_eV": {"r²SCAN+rVV10": 0.02}}, {"quantity": "reaction energy", "definition": "The energy of the path's end less that of the reactants apart. It's negative where the step releases energy. The product is the minimum in which this path ends, and may not be the lowest.", "eV": {"r²SCAN+rVV10": 0.11, "CCSD(T) on a cluster": 0.13, "HSE06-D3(BJ)": 0.22, "rev-vdW-DF2": 0.16, "RPBE": 0.5, "ωB97M-V on a cluster": 0.15}, "agreement": "The slab's 3 methods with dispersion agree on the sign, and span 0.11 eV, or 100% of r²SCAN+rVV10's value. RPBE, without dispersion, has the same sign as r²SCAN+rVV10.", "zero_point_term_to_add_eV": {"r²SCAN+rVV10": 0.02}}, {"quantity": "reaction energy to the lowest product found", "definition": "The same equation's energy, to the lowest product of a separate search over sites and conformers, which a learned potential proposed and DFT relaxed. No path to that product was calculated. This case's series take this value. Its route or site: directly. In it O60 is bonded to C96 and Si46; Si72 is bonded to F92, F93, F97 and O70; C96 is bonded to F100, O60, F98 and F99; F97 is bonded to Si72. In the lowest product F98 lies 2.6 Å under Si72, where it may not get directly from the gas.", "eV": {"r²SCAN+rVV10": -0.02, "HSE06-D3(BJ)": 0.18, "rev-vdW-DF2": 0.03, "RPBE": 0.32}, "agreement": "The slab's 3 methods with dispersion lie on both sides of zero, and span 0.20 eV."}], "rate_constants": {"about": "log₁₀ of rates in s⁻¹ over one saddle at one site, by harmonic transition-state theory. Each takes its method's energies, and r²SCAN+rVV10's quantum vibrations of the atoms that the zero-point terms cover, with those under 50 cm⁻¹ raised to that. The spread is that of the methods with dispersion. It isn't the whole error, since tunnelling, other paths, anharmonic motion and the other atoms' entropy are left out. None is given where a barrier is too low for the theory, or from a molecule that the method binds by under 3kT. They haven't been checked against measurements, and aren't rates of growth or etching.", "tables": [{"of": "From the gas over the saddle. It's for a free site and an ideal gas at 1 Torr, and holds while adsorbed molecules mostly desorb again. None is given where they would mostly fill the site.", "rates": [{"celsius": 25, "log10_per_second": {"r²SCAN+rVV10": -46.7, "CCSD(T) on a cluster": -55.4, "HSE06-D3(BJ)": -53.6, "rev-vdW-DF2": -46.0, "RPBE": -58.2, "ωB97M-V on a cluster": -51.9}, "spread_in_decades": 9.4}, {"celsius": 250, "log10_per_second": {"r²SCAN+rVV10": -25.8, "CCSD(T) on a cluster": -30.7, "HSE06-D3(BJ)": -29.8, "rev-vdW-DF2": -25.4, "RPBE": -32.3, "ωB97M-V on a cluster": -28.8}, "spread_in_decades": 5.3}, {"celsius": 600, "log10_per_second": {"r²SCAN+rVV10": -14.5, "CCSD(T) on a cluster": -17.4, "HSE06-D3(BJ)": -16.9, "rev-vdW-DF2": -14.2, "RPBE": -18.4, "ωB97M-V on a cluster": -16.3}, "spread_in_decades": 3.2}]}, {"of": "From the adsorbed complex over the saddle. The molecule can desorb instead, so this doesn't rank gases by how readily they react.", "rates": [{"celsius": 25, "log10_per_second": {"r²SCAN+rVV10": -41.5, "CCSD(T) on a cluster": -48.3, "HSE06-D3(BJ)": -46.6, "rev-vdW-DF2": -39.4, "RPBE": null, "ωB97M-V on a cluster": -45.0}, "spread_in_decades": 8.9}, {"celsius": 250, "log10_per_second": {"r²SCAN+rVV10": -18.7, "CCSD(T) on a cluster": -22.6, "HSE06-D3(BJ)": -21.6, "rev-vdW-DF2": -17.5, "RPBE": null, "ωB97M-V on a cluster": -20.6}, "spread_in_decades": 5.1}, {"celsius": 600, "log10_per_second": {"r²SCAN+rVV10": -6.5, "CCSD(T) on a cluster": null, "HSE06-D3(BJ)": null, "rev-vdW-DF2": -5.8, "RPBE": null, "ωB97M-V on a cluster": null}}]}, {"of": "Backwards from the path's end over the saddle.", "rates": [{"celsius": 25, "log10_per_second": {"r²SCAN+rVV10": -33.4, "CCSD(T) on a cluster": -41.8, "HSE06-D3(BJ)": -38.6, "rev-vdW-DF2": -32.0, "RPBE": -38.4, "ωB97M-V on a cluster": -38.0}, "spread_in_decades": 9.8}, {"celsius": 250, "log10_per_second": {"r²SCAN+rVV10": -13.7, "CCSD(T) on a cluster": -18.5, "HSE06-D3(BJ)": -16.7, "rev-vdW-DF2": -12.9, "RPBE": -16.6, "ωB97M-V on a cluster": -16.4}, "spread_in_decades": 5.6}, {"celsius": 600, "log10_per_second": {"r²SCAN+rVV10": -3.3, "CCSD(T) on a cluster": -6.1, "HSE06-D3(BJ)": -5.1, "rev-vdW-DF2": -2.8, "RPBE": -5.0, "ωB97M-V on a cluster": -4.9}, "spread_in_decades": 3.3}]}]}, "states": {"about": "All of these are r²SCAN+rVV10's, unless a key names another method. An atom's number is its place in the cell, and a bonded neighbour is any atom within about 1.3 times the sum of the covalent radii, which at a saddle can be a mere contact. Energies count from the surface before the step, with any arriving gas far away. An imaginary wavenumber is from DFT's curvature along a direction that the optimiser's model gave, so its size is roughly a lower limit. Stiff vibrations are the harmonic ones above 1300 cm⁻¹, of the atoms around the reacting bonds alone. A slab's gap and edges are those of the whole thin slab at its k-points, surface states and underside included, so they aren't the material's own. Where a molecule has no bound empty level, its LUMO is a state of its box. The dipole is the whole cell's, and is positive where its positive end is on top. Bader's charges are from VASP's smooth valence density, in basins that critic2 found, and in tests lay up to 0.23 e from those of our DFT code (about 6% of Si's, and 10% of H's). ", "in_order": [{"state": "the surface before the step", "is": "a minimum", "lengths_Å": {"Si72–O70": 1.61}, "bonded_neighbours_Å": {"O70": "Si79 1.61, Si72 1.61", "Si72": "F92 1.56, F93 1.58, O60 1.60, O70 1.61"}, "bader_charges_e": {"O70": -1.61, "Si72": 3.27}, "gap_eV": {"r²SCAN+rVV10": 6.49, "HSE06-D3(BJ)": 7.63}, "band_edges_from_the_vacuum_eV": {"r²SCAN+rVV10": {"highest_filled": -8.84, "lowest_empty": -2.35}, "HSE06-D3(BJ)": {"highest_filled": -9.82, "lowest_empty": -2.19}}, "dipole_e_Å": -0.9, "angles_deg": {"Si72–O70–Si79": 128}}, {"state": "the arriving gas", "is": "a molecule of CF₄", "lengths_Å": {"F97–C96": 1.32}, "bonded_neighbours_Å": {"C96": "F99 1.32, F100 1.32, F97 1.32, F98 1.32", "F97": "C96 1.32"}, "bader_charges_e": {"C96": 2.64, "F97": -0.66}, "homo_lumo_gap_eV": {"r²SCAN+rVV10": 10.78, "HSE06-D3(BJ)": 11.86}}, {"state": "the adsorbed complex", "is": "a minimum off the path, the lowest that was found with the gas whole, which may lie at another site", "energy_eV": -0.33, "lengths_Å": {"F97–C96": 1.33, "F98–F94": 2.7, "F98–Si74": 3.3}, "bonded_neighbours_Å": {"Si74": "F94 1.56, O77 1.61, O78 1.62, O63 1.64", "F94": "Si74 1.56", "C96": "F98 1.32, F99 1.33, F97 1.33, F100 1.33", "F97": "C96 1.33", "F98": "C96 1.32"}, "bader_charges_e": {"Si74": 3.26, "F94": -0.82, "C96": 2.62, "F97": -0.66, "F98": -0.66, "sum over the atoms from the gas": -0.02}, "gap_eV": {"r²SCAN+rVV10": 6.5, "HSE06-D3(BJ)": 7.65}, "dipole_e_Å": -0.88}, {"state": "the path's start", "is": "a minimum", "energy_eV": -0.23, "lengths_Å": {"Si72–F97": 3.61, "O70–C96": 3.24, "F97–C96": 1.32, "Si72–O70": 1.62}}, {"state": "the saddle", "is": "a saddle", "energy_eV": 2.83, "lengths_Å": {"Si72–F97": 1.74, "O70–C96": 2.31, "F97–C96": 2.26, "Si72–O70": 1.71}, "angles_deg": {"C96–F97–Si72": 106, "O70–Si72–F97": 82, "F97–C96–O70": 59, "Si72–O70–C96": 104}, "imaginary_wavenumber_per_cm": 213, "stiff_vibrations_per_cm": [1472, 1570], "bonded_neighbours_Å": {"O70": "Si79 1.61, Si72 1.71", "Si72": "F92 1.59, F93 1.65, F97 1.74, O60 1.65, O70 1.71", "C96": "F100 1.25, F98 1.26, F99 1.27", "F97": "Si72 1.74"}, "bader_charges_e": {"O70": -1.55, "Si72": 3.29, "C96": 2.59, "F97": -0.81, "sum over the atoms from the gas": -0.05}, "gap_eV": {"r²SCAN+rVV10": 2.53, "HSE06-D3(BJ)": 3.82}, "dipole_e_Å": -0.2}, {"state": "the path's end", "is": "a minimum", "energy_eV": 0.11, "lengths_Å": {"Si72–F97": 1.57, "O70–C96": 1.36, "F97–C96": 3.06, "Si72–O70": 3.16}, "bonded_neighbours_Å": {"O70": "C96 1.36, Si79 1.64", "Si72": "F93 1.56, F97 1.57, F92 1.57, O60 1.61", "C96": "F98 1.33, F100 1.33, F99 1.35, O70 1.36", "F97": "Si72 1.57"}, "bader_charges_e": {"O70": -1.38, "Si72": 3.28, "C96": 2.54, "F97": -0.83, "sum over the atoms from the gas": -0.27}, "gap_eV": {"r²SCAN+rVV10": 6.5, "HSE06-D3(BJ)": 7.65}, "dipole_e_Å": -1.04}]}, "structures": {"about": "Positions in Å of the reacting groups and the atoms that hold them, with the vacuum along +z. The minima and saddles are r²SCAN+rVV10's. The slab is periodic in its plane, so two bonded atoms may be printed a cell apart.", "the path's start": "O60 7.98 5.92 13.03; O70 9.69 6.71 14.93; Si72 8.54 5.66 14.51; Si79 11.29 6.50 14.89; F92 7.36 5.74 15.53; F93 9.20 4.23 14.57; C96 9.02 9.03 17.09; F97 7.90 8.42 16.74; F98 8.76 9.98 17.97; F99 9.86 8.15 17.62; F100 9.58 9.58 16.01", "the saddle": "O60 8.01 5.88 13.01; O70 9.84 6.66 15.21; Si72 8.44 5.90 14.60; Si79 11.41 6.37 14.96; F92 7.40 5.40 15.70; F93 9.26 4.47 14.51; C96 9.04 8.50 16.36; F97 7.80 7.50 14.77; F98 7.88 8.60 16.83; F99 9.90 8.11 17.21; F100 9.43 9.28 15.46", "the path's end": "O60 7.84 5.94 13.04; O70 9.94 6.81 15.46; Si72 7.13 5.78 14.48; Si79 11.51 6.47 15.11; F92 5.70 5.15 14.34; F93 8.03 4.88 15.37; C96 9.60 7.42 16.64; F97 6.93 7.18 15.16; F98 8.56 6.82 17.19; F99 10.61 7.36 17.53; F100 9.30 8.70 16.42"}, "notes_on_the_results": {"doubts": ["This is one patch of 1.5 nm² of one glass, whose sites differ from each other and from other patches'. It has strained small rings, and hollows about 5 Å deep. Its highest filled level lies at its back."]}, "run_times": ["search for the lowest product with the learned potential PET-MAD and D3(BJ) (100 atoms): 503 s on 16 vCPUs (AMD EPYC).", "search for the step's paths with the learned potential PET-MAD and D3(BJ) (100 atoms): 3,250 s on 16 vCPUs (AMD EPYC).", "starts for a second search with the learned potential PET-MAD and D3(BJ) (100 atoms): 462 s on 8 vCPUs (AMD EPYC).", "searches for saddles and their ends with a learned potential, and not DFT (100 atoms): 53 s on one shared H100.", "first guesses at the step's saddles with the learned potential PET-MAD and D3(BJ) (100 atoms): 482 s on 16 vCPUs (AMD EPYC).", "relaxations with a learned potential, and not DFT (100 atoms): 53 s on one shared H100.", "checks of the proposed structures with the learned potential PET-MAD and D3(BJ) (100 atoms): 23 s on 8 vCPUs (Intel Xeon).", "single points of a molecule or a capped cluster in HSE06-D3(BJ), ωB97M-V, r²SCAN+rVV10, in a triple-zeta basis, in PySCF, 2 runs (5 to 10 atoms): 41 to 93 s each on 8 vCPUs (AMD EPYC).", "CCSD(T) of a molecule or a capped cluster in a triple-zeta basis, with MP2 in a quadruple-zeta one, in PySCF, 2 runs (5 to 10 atoms): 42 to 128 s each on 8 vCPUs (AMD EPYC).", "single points of a molecule or a capped cluster in HSE06-D3(BJ), ωB97M-V, r²SCAN+rVV10, in a triple-zeta basis, in PySCF, 3 runs (15 atoms): 93 to 133 s each on 16 vCPUs (Intel Xeon).", "CCSD(T) of a molecule or a capped cluster in a triple-zeta basis, with MP2 in a quadruple-zeta one, in PySCF, 3 runs (15 atoms): 1,588 to 2,473 s each on 16 vCPUs (AMD EPYC, Intel Xeon)."]}